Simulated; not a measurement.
{"step": "NiCp2* + H* → Ni(Cp)* + CpH*", "abbreviations": {"CpH": "cyclopentadiene, C5H6", "Cp": "cyclopentadienyl, C5H5"}, "face": "NiSi(111)", "about": "Part of a network of reactions for the thermal atomic layer deposition of NiSi on itself. The slab was cut from the crystal at rev-vdW-DF2's lattice (a = 5.156, b = 3.364, c = 5.600 Å), and is 8.2 Å thick, with its lowest 57% of atoms held and Ni and Si outermost. In rev-vdW-DF2 it had the lowest surface energy, by only 1 to 3%, of 39 endings of 9 low-index faces that aren't polar, each in its smallest cell, at chemical potentials midway between those of the film's equilibria with its two neighbouring solids. In rev-vdW-DF2's tests of this slab with Cl, CO and an adatom, a finer k-mesh than the energies' moved an energy of adsorption by up to 0.01 eV (0.8%), a wider cell (where the site was the same) by 0.009 eV (0.7%), and more held layers by 0.03 eV (2.3%), where the percentages are of those energies' mean size.", "method": "Plane-wave PAW DFT in our DFT code. rev-vdW-DF2 made the structures and vibrations, from starts that learned potentials proposed, and r²SCAN+rVV10, optB88-vdW and RPBE are single points on those structures. optB88-vdW is close kin to rev-vdW-DF2, so their agreement shows little, and RPBE has no dispersion, so it binds large fragments too weakly. A star marks what is adsorbed. Each fragment is alone in its cell on a clean face, where a film that grows is crowded and rough. Energies are electronic, with no zero-point energy unless they say so. The slab is Ni56Si64, with its lowest 68 atoms held, in a cell of 1.54 nm² by 27.5 Å, with a dipole correction. Its k-mesh is 2×2 shifted for structures and 3×3 shifted for energies, which are extrapolated from a Gaussian smearing of 0.2 eV. Each energy had a search for lower electronic states. rev-vdW-DF2's also tested for a magnet, and the other methods have spin only where it found one. Wavenumbers are with the slab held still, so by the reduced mass the stretch of a bond to one of its atoms is too low, by up to about half where that atom is much the lighter. Reactants and products are each at their lowest found, and apart, from runs that aren't among those timed here. For a metal complex that any cycle doses, a whole silane, H2, O2, O3 and N2O, that is only among the forms in which it lands from the gas. Atoms count as bonded within 1.22 times the sum of their covalent radii plus 0.1 Å, and hollows of different stacking aren't told apart.", "search": "The learned potential PET-MAD began 64 scans, and refined the lowest. Another learned potential climbed from 32 copies of the lowest tops. DFT tried 2 of the lowest paths, and a lower one may exist. Moves between sites and conformers are taken to be faster than the step. One calculator jumped between all these structures, which is the likely cause of any warning on its trajectory's energy.", "known_errors": ["Against 15 barriers of small molecules on Ru, Rh, Ir and NiAl, derived from measurements (three are those of functionals that match molecular beams, one of them RPBE), the mean absolute error was 0.41 eV (46% of the mean size) in rev-vdW-DF2, 0.50 (55%) in r²SCAN+rVV10, 0.35 (39%) in optB88-vdW and 0.16 (18%) in RPBE. On average rev-vdW-DF2 put the 7 from the gas 0.56 eV (77%) too low, the 5 splittings on the surface 0.29 eV (31%) too low and the 3 recombinations 0.28 eV (22%) too high. In rev-vdW-DF2, 29 differences between them of over 0.2 eV (0.87 on average) were 58% off, and 86% had the right sign. So rev-vdW-DF2 missed our pass mark (0.2 eV and 25%, with differences under 50% off and 85% right in sign). RPBE met it. Trends between faces are barely tested. No measured case had a halogen, a precursor or a large ligand, or was on Mo or a silicide.", "In all 26 whole reactions that were checked against tabulated enthalpies (of metal halides, carbonyls and RuO₄), all four methods put the way from the gaseous precursor to the film too far uphill, by a mean 1.6 to 1.9 eV a molecule (47% to 57% of the mean size). Their spread doesn't show this error, and how it's shared among the steps is unknown.", "A random 162 steps were searched again on PET-MAD alone, about three times as hard and from another seed. In rev-vdW-DF2 its top was over 0.1 eV lower (about 14% of a typical barrier) in 24, and that much higher in 11. Only 10 of the lower ones were converged saddles that lead to the products, and those were at most 0.5 eV lower.", "As a test of the program alone, VASP made r²SCAN+rVV10 single points on the same structures for 1099 steps of smaller fragments without spin. Its barriers differed from our DFT code's by a mean 0.004 eV (0.6% of their mean size), and by at most 0.03."], "outcome": "The top is a saddle that was converged on DFT's forces, with a negative curvature along its mode. DFT relaxations from its two sides gave the structures before and after it. Those could stop at 0.05 eV/Å, so either may be a shelf and no true minimum. It's the highest point of a path of several stages, not all of which DFT followed.", "top_above_the_reactants_eV": {"r²SCAN+rVV10": 1.75, "optB88-vdW": 1.86, "RPBE": 1.94}, "reaction_energy_eV": {"rev-vdW-DF2": -2.31, "r²SCAN+rVV10": -2.48, "optB88-vdW": -2.2, "RPBE": -1.66, "range": "0.82 eV, 38% of their mean size (0.28 eV without RPBE)", "signs": "agree"}, "rates": {"about": "By transition-state theory, at kT/h over the highest in free energy of the top and the two sides, with no tunnelling, diffusion or count of equivalent paths. Where two fragments meet, a constant is per site, and is to be multiplied by both coverages. The adsorbate's atoms vibrate harmonically on a rigid slab, with imaginary modes and those under 50 cm⁻¹ raised to that, which understates the entropy of what is loosely bound.", "°C": [200, 300, 400], "forward": {"rev-vdW-DF2_zero_point_change_to_the_top_eV": -0.11, "rev-vdW-DF2_prefactor_over_the_top_at_300_°C_per_s": "3.7e+12", "log10_rate_constant_per_s": {"rev-vdW-DF2": [-4.6, -1.6, 0.6], "r²SCAN+rVV10": [-5.0, -1.9, 0.3], "optB88-vdW": [-6.1, -2.8, -0.5], "RPBE": [-6.9, -3.5, -1.0], "range": [2.3, 1.9, 1.6], "range_without_RPBE": [1.5, 1.2, 1.1]}}, "backward": {"rev-vdW-DF2_zero_point_change_to_the_top_eV": -0.21, "rev-vdW-DF2_prefactor_over_the_top_at_300_°C_per_s": "4.2e+13", "log10_rate_constant_per_s": {"rev-vdW-DF2": [-27.1, -19.9, -14.8], "r²SCAN+rVV10": [-29.3, -21.7, -16.4], "optB88-vdW": [-27.4, -20.2, -15.0], "RPBE": [-22.5, -16.1, -11.6], "range": [6.8, 5.6, 4.8], "range_without_RPBE": [2.2, 1.8, 1.6]}}}, "in_rev-vdW-DF2": {"apart": {"NiCp2*": "C to 1 Si (×2)", "H*": "H to 1 Si", "Ni(Cp)*": "Ni to 1 Ni and 3 Si", "CpH*": "C to 1 Si (×3); C to 1 Ni"}, "along_the_path": {"before": {"eV_against_the_top_on_the_structures_mesh": -1.09, "parting_Ni1–C18_Å": 2.01, "forming_C14–H22_Å": 2.81, "bonded": "C to 1 Si (×2); H to 1 Ni and 1 Si"}, "top": {"eV_against_the_top_on_the_structures_mesh": 0.0, "parting_Ni1–C18_Å": 1.92, "forming_C14–H22_Å": 1.57, "bonded": "C to 1 Si (×3); H to 1 Ni"}, "after": {"eV_against_the_top_on_the_structures_mesh": -0.9, "parting_Ni1–C18_Å": 1.89, "forming_C14–H22_Å": 1.1, "bonded": "C to 1 Si (×3)"}}, "at_the_top": {"bonds_to_the_slab_Å": {"C12–Si(s)": [1.95], "C16–Si(s)": [2.08], "C20–Si(s)": [1.98], "H22–Ni(s)": [1.66]}, "own_bonds_Å": {"Ni1–C2": 2.15, "Ni1–C4": 2.11, "C2–C4": 1.43, "Ni1–C6": 2.05, "C4–C6": 1.43, "Ni1–C8": 2.07, "C6–C8": 1.45, "Ni1–C10": 2.17, "C2–C10": 1.42, "C8–C10": 1.42, "Ni1–C14": 2.26, "C12–C14": 1.51, "Ni1–C16": 2.02, "C14–C16": 1.49, "Ni1–C18": 1.92, "C16–C18": 1.51, "C12–C20": 1.55, "C18–C20": 1.51}, "bader_charge_e": -1.4, "bader_charges_e": {"Ni1": 0.58, "C2": -0.12, "C4": -0.11, "C6": -0.11, "C8": -0.11, "C10": -0.09, "C12": -0.54, "C14": -0.12, "C16": -0.52, "C18": -0.12, "C20": -0.54}, "work_function_eV": {"clean": 4.92, "with_it": 4.15}, "d_band_centre_of_the_bonded_atoms_when_clean_eV": -1.9, "largest_move_of_a_slab_atom_Å": 1.01, "wavenumbers_cm-1": "907i 33 37 46 89 110 123 181 209 237 268 299 350 389 481 512 547 574 581 638 703 721 749 765 776 799 806 810 820 838 866 872 876 887 910 950 973 982 993 998 1005 1034 1037 1041 1105 1141 1161 1196 1211 1242 1254 1272 1322 1327 1400 1413 2932 2964 2993 2998 3074 3131 3134 3145 3149 3158", "structure_Å": "Ni1 0.00 0.00 3.67; C2 -1.36 0.23 5.32; H3 -2.41 0.54 5.26; C4 -0.24 1.12 5.45; H5 -0.29 2.20 5.50; C6 0.94 0.33 5.47; H7 1.96 0.69 5.57; C8 0.54 -1.06 5.37; H9 1.21 -1.91 5.37; C10 -0.88 -1.11 5.32; H11 -1.49 -2.01 5.23; C12 1.16 1.80 1.60; H13 1.48 2.68 2.18; C14 -0.25 1.35 1.88; H15 -0.95 1.91 2.50; C16 -0.27 -0.12 1.68; H17 -1.16 -0.72 1.95; C18 1.09 -0.52 2.19; H19 1.41 -1.58 2.17; C20 2.07 0.56 1.79; H21 2.86 0.71 2.54; H22 -1.08 1.92 0.67; Si(s) 1.09 2.34 -0.28; Si(s) -0.20 -0.74 -0.31; Si(s) 2.93 0.12 0.07; Ni(s) -1.68 2.99 -0.44"}}, "notes": ["NiCp2* is taken as it lands from the gas, with no full bond from its Ni to the slab. A form with one may be much lower, and may be the one in which it lands on another face.", "Whatever has over nine atoms other than H is in a wider cell than the rest. Each energy is taken against its own cell's clean slab."], "notes_on_the_results": {"doubts": ["The top moves an atom of the slab by 1.01 Å, so it doesn't simply lie on the face as that was cut."]}, "run_times": ["a search for a fragment's poses with the learned potential PET-MAD (141 atoms): 1,757 s on 16 vCPUs (AMD EPYC).", "a search for a step's saddles with the learned potential PET-MAD (142 atoms): 8,361 s on 16 vCPUs (AMD EPYC).", "rev-vdW-DF2 search for a saddle and its ends in our DFT code, with the learned potential PET-MAD choosing the steps (142 atoms): 2,224 s on 16 vCPUs (AMD EPYC).", "rev-vdW-DF2 relaxation of a slab in our DFT code (120 atoms): 55 s on 16 vCPUs (AMD EPYC).", "rev-vdW-DF2 single point on a slab in our DFT code, with a search for lower electronic states, 2 runs (120 atoms): 36 to 471 s each on 16 vCPUs (AMD EPYC).", "r²SCAN+rVV10 single point on a slab in our DFT code, with a search for lower electronic states, 2 runs (120 to 142 atoms): 214 to 362 s each on 16 vCPUs (AMD EPYC).", "optB88-vdW single point on a slab in our DFT code, with a search for lower electronic states, 2 runs (120 to 142 atoms): 69 to 133 s each on 16 vCPUs (AMD EPYC).", "RPBE single point on a slab in our DFT code, with a search for lower electronic states, 2 runs (120 to 142 atoms): 54 to 87 s each on 16 vCPUs (AMD EPYC).", "searches for saddles and their ends with a learned potential, and not DFT (142 atoms): 21 s on one shared H100.", "a run of our DFT code that needed more memory (142 atoms): 864 s on 16 vCPUs (AMD EPYC).", "rev-vdW-DF2 single point on a slab in our DFT code, with a search for lower electronic states (142 atoms): 453 s on 32 vCPUs (AMD EPYC).", "rev-vdW-DF2 force constants of an adsorbate by finite differences in our DFT code, 4 runs (142 atoms): 1,014 to 1,249 s each on 16 vCPUs (AMD EPYC)."]}